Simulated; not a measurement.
{"formula": "(NH4)2SiF6", "space_group": "P6_3mc", "property": "electric field gradients and quadrupole couplings", "method": {"name": "r²SCAN+rVV10", "program": "dft", "known_error": "In our tests on 74 crystals, 83 quadrupole couplings of various elements lay typically 10% from the measured ones, and within 25% four times in five, though small ones can be far off."}, "notes": ["The gradients are for atoms at rest. Vzz is the tensor's principal value of largest size. A coupling is the size of eQVzz/h, for the isotope's tabulated quadrupole moment Q (Stone, IAEA, INDC(NDS)-0833, 2021). A site's number counts its element's sites in the structure's order.", "Our tests had no ²H, and no ¹⁴N in a molecule. Where water or a CH₃, NH₃ or NH₄ group turns, a measured coupling is an average, and can be far smaller.", "The remaining notes are on the crystal's structure and ground state.", "In a crystal of molecules, the gap in r²SCAN+rVV10 was typically 35 to 45% narrower than by G₀W₀ in our tests."], "structure": {"cell": {"a": 5.723, "c": 9.148}, "sites": [["N", "2a", 0, 0, 0], ["N", "2b", "1/3", "2/3", 0.2238], ["H", "2a", 0, 0, 0.3884], ["H", "2b", "1/3", "2/3", 0.3352], ["H", "6c", 0.0974, 0.9026, 0.5366], ["H", "6c", 0.4302, 0.5698, 0.1862], ["Si", "2b", "1/3", "2/3", 0.8499], ["F", "6c", 0.1931, 0.8069, 0.7424], ["F", "6c", 0.4734, 0.5266, 0.9563]], "relaxed_in": "r²SCAN+rVV10", "starting_structure": "a measured one from the Crystallography Open Database"}, "values": {"sites": {"N1": {"Vzz_1e21_V_per_m2": 0.23, "asymmetry": 0.0, "Vzz_axis": "along c (towards a neighbouring H)", "isotope": "14N", "quadrupole_coupling_size_MHz": 0.115, "highest_NQR_line_MHz": 0.086}, "N2": {"Vzz_1e21_V_per_m2": 0.193, "asymmetry": 0.0, "Vzz_axis": "along c (towards a neighbouring H)", "isotope": "14N", "quadrupole_coupling_size_MHz": 0.095, "highest_NQR_line_MHz": 0.072}, "H1": {"Vzz_1e21_V_per_m2": 3.23, "asymmetry": 0.0, "isotope": "2H", "quadrupole_coupling_size_MHz": 0.223, "highest_NQR_line_MHz": 0.167}, "H2": {"Vzz_1e21_V_per_m2": 3.25, "asymmetry": 0.0, "isotope": "2H", "quadrupole_coupling_size_MHz": 0.224, "highest_NQR_line_MHz": 0.168}, "H3": {"Vzz_1e21_V_per_m2": 3.15, "asymmetry": 0.0, "isotope": "2H", "quadrupole_coupling_size_MHz": 0.218, "highest_NQR_line_MHz": 0.164}, "H4": {"Vzz_1e21_V_per_m2": 3.18, "asymmetry": 0.0, "isotope": "2H", "quadrupole_coupling_size_MHz": 0.22, "highest_NQR_line_MHz": 0.165}, "Si": {"Vzz_1e21_V_per_m2": 0.024, "asymmetry": 0.0}, "F1": {"Vzz_1e21_V_per_m2": 11.5, "asymmetry": 0.06}, "F2": {"Vzz_1e21_V_per_m2": 11.5, "asymmetry": 0.0}}}, "ground_state": {"method": "r²SCAN+rVV10", "program": "dft", "energy_above_hull_meV_per_atom": 0, "magnetic_order": "none"}, "notes_on_the_results": {"notes": ["By Löwdin's projections, N1's p orbital along the axis of Vzz holds 1.40 electrons, and the two across it 1.41 each on average; N2's p orbital along the axis of Vzz holds 1.40 electrons, and the two across it 1.41 each on average. These counts move charge from anions to cations, so they compare only between sites with like neighbours, and to about 0.03 electron. In our tests an imbalance of under 0.2 electron followed the gradient poorly.", "The remaining notes are on the crystal's structure and ground state.", "Its volume ends 10% smaller than in the measured structure from which it began. The calculation leaves out thermal and zero-point expansion."]}, "run_times": {"this_property": ["r²SCAN+rVV10 single point with electric field gradients (34 atoms, 196 k-points): 9 s on 16 vCPUs (AMD EPYC).", "r²SCAN+rVV10 single point (34 atoms, 196 k-points): 10 s on 16 vCPUs (AMD EPYC).", "Together these used 5.1 vCPU-minutes."]}}